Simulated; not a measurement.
{"material": "amorphous Ge₁₉Te₄₂S₃₉", "nominal_atomic_percent": {"Ge": 19.0, "S": 39.0, "Te": 42.0}, "how_its_cells_were_made": "A learned potential (a NEP) cooled 6 melts of about 100 atoms (starting temperature 1200 K) at 0.7 K/ps, under 0.3 GPa, and another, PET-MAD, annealed them. VASP, in r²SCAN+rVV10 without spin, then relaxed each glass's atoms and volume at 0 K. The melts were cooled under a load, which was chosen to bring six trial glasses near their measured densities. So fast a quench leaves more disorder than a real glass has, and the composition may really crystallise or unmix.", "caution": "Some of these results are doubtful; see the notes after them.", "cell": "Number 4 of 6. One cell's values scatter about the glass's.", "atoms_in_the_cell": {"Ge": 19, "S": 39, "Te": 42}, "structure": {"method": "A learned potential's quench, last relaxed in r²SCAN+rVV10 by our DFT code.", "cubic_cell_side_angstrom": 14.664, "positions_angstrom": {"Ge": [[0.04, 13.54, 4.16], [1.8, 1.88, 7.16], [13.74, 14.37, 7.38], [8.74, 2.7, 7.06], [11.69, 7.17, 2.64], [4.76, 5.99, 1.67], [11.66, 1.96, 13.05], [11.33, 4.02, 1.14], [6.32, 0.7, 4.1], [11.58, 0.03, 10.16], [12.49, 6.62, 6.13], [8.59, 3.38, 13.51], [3.31, 14.29, 5.17], [10.24, 4.53, 4.38], [5.2, 1.6, 7.09], [7.02, 9.97, 8.37], [9.93, 3.05, 10.39], [6.08, 2.92, 1.48], [1.13, 5.25, 6.61]], "S": [[10.06, 3.96, 8.39], [1.81, 12.61, 5.22], [12.5, 1.2, 8.49], [4.61, 14.1, 6.98], [9.71, 6.43, 3.35], [11.28, 8.9, 1.34], [1.19, 14.59, 8.09], [3.6, 2.59, 8.25], [14.32, 6.76, 7.37], [8.35, 4.32, 5.54], [9.76, 5.0, 14.51], [5.23, 10.55, 7.21], [9.61, 1.43, 13.78], [12.96, 7.93, 4.32], [11.81, 3.54, 11.49], [10.87, 7.55, 7.29], [12.81, 2.62, 0.16], [7.27, 10.99, 10.39], [1.13, 4.94, 4.4], [13.53, 0.43, 5.27], [6.53, 4.85, 2.46], [5.53, 2.52, 5.1], [7.44, 1.36, 2.3], [12.18, 4.5, 5.47], [10.54, 2.88, 2.88], [0.87, 0.04, 2.43], [9.52, 0.86, 10.32], [13.43, 11.77, 3.72], [2.24, 1.58, 4.99], [8.21, 4.03, 11.4], [3.97, 2.32, 1.75], [6.44, 2.98, 13.95], [12.66, 0.19, 12.15], [4.67, 13.98, 3.43], [7.67, 14.15, 5.46], [12.86, 5.56, 1.61], [6.97, 2.12, 8.36], [3.04, 5.8, 7.46], [0.23, 3.37, 7.5]], "Te": [[4.19, 9.15, 10.94], [1.99, 1.29, 11.5], [3.91, 10.09, 1.43], [14.48, 9.02, 0.78], [10.55, 11.55, 13.45], [7.59, 7.48, 8.89], [12.04, 8.5, 9.4], [1.0, 1.14, 14.03], [1.08, 13.12, 0.5], [1.91, 5.41, 10.8], [11.07, 6.85, 11.38], [11.12, 12.48, 2.94], [0.35, 5.99, 13.0], [11.81, 13.38, 0.42], [7.97, 12.65, 2.04], [9.76, 0.62, 5.81], [9.17, 9.47, 4.99], [0.74, 12.65, 10.72], [12.64, 12.02, 7.42], [7.89, 12.48, 13.96], [7.1, 13.26, 9.63], [11.58, 12.14, 9.98], [2.16, 9.11, 9.03], [9.1, 11.06, 7.2], [5.32, 6.68, 10.3], [3.58, 3.52, 11.84], [3.71, 12.47, 14.48], [3.89, 8.34, 7.06], [2.83, 4.36, 1.03], [12.97, 9.25, 12.27], [2.14, 7.65, 14.4], [8.84, 8.31, 12.34], [6.21, 9.26, 13.89], [4.91, 14.24, 10.99], [0.63, 10.73, 12.74], [5.18, 6.67, 13.82], [1.47, 7.24, 3.8], [1.38, 10.51, 2.58], [4.24, 7.59, 3.67], [7.14, 10.33, 3.38], [3.33, 12.1, 9.93], [8.87, 8.64, 0.51]]}}, "density": {"method": "The volume that VASP's r²SCAN+rVV10 gave after the learned potential's quench.", "known_error": "It was about 4% under the measured density in 32 chalcogenide glasses and films.", "g_per_cm3": 4.21}, "thermal_conductivity": {"method": "Calculated by the harmonic theory of Allen and Feldman, in r²SCAN+rVV10 without spin, by our plane-wave PAW DFT code. That relaxed the cell's atoms again at its volume, to 0.003 eV/Å, and found its force constants by perturbation theory, at 300 eV and Γ. They were interpolated to 4×4×4 wavevectors. The long-ranged forces of the Born charges are left out in this cell, where the filled and empty levels at that k-point, which may be a defect's, lie within 0.5 eV, and the levels there are smeared by 0.05 eV. A mode's diffusivity sums its couplings to the others by the heat flux, and we gave that sum's delta function a Gaussian's standard deviation of 0.44 meV, which is four spacings of the lower half of the modes. The modes have Bose–Einstein statistics, and the structure is frozen at every temperature. Anharmonicity, the long free paths of sound waves, any electrons' heat and a film's interfaces are left out.", "known_error": "It usually reads low, and it failed its check on changes. For about 35 chalcogenide glasses and films at room temperature, it gave a median of about 0.75 of the measured value, and 0.6 to 1.15 for eight in ten. Most bulk selenides read about 0.7, as did Ge₂Sb₂Te₅, the best-measured film, while one laboratory's films and two Te-rich glasses mostly read high. It followed the changes among bulk Ge–Ga–Se glasses, but among like tellurides it did worse than assuming none. Other temperatures are unchecked, and many such glasses soften or crystallise below 600 K.", "at_300_k_w_per_m_k": 0.144, "along_x_y_and_z_at_300_k_w_per_m_k": [0.148, 0.111, 0.173], "by_temperature_w_per_m_k": {"100 K": 0.126, "150 K": 0.135, "200 K": 0.14, "250 K": 0.142, "300 K": 0.144, "400 K": 0.146, "500 K": 0.146, "600 K": 0.147}}, "notes_on_the_results": {"caution": ["Some or all of this glass's cells have partly unmixed, into domains about as wide as a cell. So the values can depend on the cell's size, and needn't be a uniform glass's. "]}, "run_times": ["r²SCAN+rVV10 relaxation, perturbation theory and Allen–Feldman sums in our DFT code (100 atoms): 738 s on 16 vCPUs (AMD EPYC)."]}